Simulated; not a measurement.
{"formula": "CuVO4", "space_group": "Imma", "property": "infrared spectrum", "method": {"name": "r²SCAN+rVV10, from the harmonic vibrations at Γ and the Born charges, with the response to a field in r²SCAN", "program": "dft", "known_error": "In our tests of r²SCAN on 200 measured infrared and Raman lines of 41 crystals, half of the frequencies were within 1.6% and nine in ten within 7%, soft ones worst, but no intensity was compared with a measurement."}, "notes": ["By symmetry, the optical modes are 5Ag + 2B1g + 4B2g + 4B3g, seen in Raman spectra alone; 6B1u + 4B2u + 5B3u, seen in infrared spectra alone; and 3Au, seen in neither.", "Only a few kinds of bond are examined in naming a mode's motion, so it may also stretch others.", "The lines are at their harmonic, transverse frequencies. Stability away from Γ wasn't calculated. Intensities are areas, averaged over directions and for a mole of the formula as it's written. A relative one has the largest as 100, and is null where symmetry forbids the line. Brackets give the direction of the field that is absorbed. Only the main shares of the kinetic energy are given."], "caution": "Some of these results are doubtful; see the notes after them.", "values": {"infrared_active_lines": 15, "strongest_line_cm-1": 755, "its_intensity_km_per_mol": 1937, "total_intensity_km_per_mol": 7063, "highest_polar_longitudinal_frequency_cm-1": 921, "lines": [{"frequency_cm-1": 34, "symmetry": "B3u (∥ a)", "relative_intensity": 56, "raman_active": false, "kinetic_energy": "O 60%, V 25%"}, {"frequency_cm-1": 79, "symmetry": "B3g", "relative_intensity": null, "raman_active": true, "kinetic_energy": "O 99%"}, {"frequency_cm-1": 160, "symmetry": "B3u (∥ a)", "relative_intensity": 4, "raman_active": false, "kinetic_energy": "Cu 81%, O 19%"}, {"frequency_cm-1": 167, "symmetry": "B1u (∥ c)", "relative_intensity": 3, "raman_active": false, "kinetic_energy": "Cu 57%, V 23%, O 20%"}, {"frequency_cm-1": 186, "symmetry": "Ag", "relative_intensity": null, "raman_active": true, "kinetic_energy": "O 80%, V 20%"}, {"frequency_cm-1": 188, "symmetry": "B3u (∥ a)", "relative_intensity": 3, "raman_active": false, "kinetic_energy": "Cu 43%, O 31%, V 26%"}, {"frequency_cm-1": 202, "symmetry": "B2u (∥ b)", "relative_intensity": 14, "raman_active": false, "kinetic_energy": "O 96%"}, {"frequency_cm-1": 218, "symmetry": "B3g", "relative_intensity": null, "raman_active": true, "kinetic_energy": "V 92%"}, {"frequency_cm-1": 237, "symmetry": "Au", "relative_intensity": null, "raman_active": false, "kinetic_energy": "O 60%, Cu 40%"}, {"frequency_cm-1": 258, "symmetry": "B1g", "relative_intensity": null, "raman_active": true, "kinetic_energy": "O 100%"}, {"frequency_cm-1": 277, "symmetry": "Ag", "relative_intensity": null, "raman_active": true, "kinetic_energy": "V 65%, O 35%"}, {"frequency_cm-1": 283, "symmetry": "B2g", "relative_intensity": null, "raman_active": true, "kinetic_energy": "O 51%, V 49%"}, {"frequency_cm-1": 291, "symmetry": "B1u (∥ c)", "relative_intensity": 4, "raman_active": false, "kinetic_energy": "O 81%"}, {"frequency_cm-1": 306, "symmetry": "B2u (∥ b)", "relative_intensity": 64, "raman_active": false, "kinetic_energy": "O 55%, V 44%"}, {"frequency_cm-1": 331, "symmetry": "B2u (∥ b)", "relative_intensity": 15, "raman_active": false, "kinetic_energy": "Cu 40%, O 33%, V 26%"}, {"frequency_cm-1": 332, "symmetry": "Au", "relative_intensity": null, "raman_active": false, "kinetic_energy": "O 53%, Cu 47%"}, {"frequency_cm-1": 361, "symmetry": "B3g", "relative_intensity": null, "raman_active": true, "kinetic_energy": "O 95%"}, {"frequency_cm-1": 396, "symmetry": "B1u (∥ c)", "relative_intensity": 0, "raman_active": false, "kinetic_energy": "Cu 74%, O 25%"}, {"frequency_cm-1": 422, "symmetry": "Ag", "relative_intensity": null, "raman_active": true, "kinetic_energy": "O 97%"}, {"frequency_cm-1": 443, "symmetry": "B2g", "relative_intensity": null, "raman_active": true, "kinetic_energy": "O 89%"}, {"frequency_cm-1": 467, "symmetry": "B1u (∥ c)", "relative_intensity": 3, "raman_active": false, "kinetic_energy": "O 67%, V 18%"}, {"frequency_cm-1": 524, "symmetry": "B1g", "relative_intensity": null, "raman_active": true, "kinetic_energy": "O 100%"}, {"frequency_cm-1": 547, "symmetry": "B3g", "relative_intensity": null, "raman_active": true, "kinetic_energy": "O 97%", "motion": "stretches V–O"}, {"frequency_cm-1": 598, "symmetry": "B2g", "relative_intensity": null, "raman_active": true, "kinetic_energy": "O 98%"}, {"frequency_cm-1": 618, "symmetry": "Au", "relative_intensity": null, "raman_active": false, "kinetic_energy": "O 87%"}, {"frequency_cm-1": 657, "symmetry": "B3u (∥ a)", "relative_intensity": 44, "raman_active": false, "kinetic_energy": "O 73%, Cu 26%"}, {"frequency_cm-1": 698, "symmetry": "B2u (∥ b)", "relative_intensity": 47, "raman_active": false, "kinetic_energy": "O 80%, Cu 20%", "motion": "stretches V–O"}, {"frequency_cm-1": 704, "symmetry": "B1u (∥ c)", "relative_intensity": 3, "raman_active": false, "kinetic_energy": "O 85%", "motion": "stretches V–O"}, {"frequency_cm-1": 728, "symmetry": "Ag", "relative_intensity": null, "raman_active": true, "kinetic_energy": "O 96%", "motion": "stretches V–O"}, {"frequency_cm-1": 755, "symmetry": "B3u (∥ a)", "relative_intensity": 100, "raman_active": false, "kinetic_energy": "O 81%, V 18%", "motion": "stretches V–O"}, {"frequency_cm-1": 850, "symmetry": "Ag", "relative_intensity": null, "raman_active": true, "kinetic_energy": "O 91%", "motion": "stretches V–O"}, {"frequency_cm-1": 895, "symmetry": "B2g", "relative_intensity": null, "raman_active": true, "kinetic_energy": "O 62%, V 38%", "motion": "stretches V–O"}, {"frequency_cm-1": 909, "symmetry": "B1u (∥ c)", "relative_intensity": 5, "raman_active": false, "kinetic_energy": "O 85%", "motion": "stretches V–O"}]}, "structure": {"cell": {"a": 5.588, "b": 6.104, "c": 7.448}, "sites": [["Cu", "4c", 0.25, 0.25, 0.25], ["V", "4e", 0, 0.25, 0.711], ["O", "8h", 0, 0.057, 0.2327], ["O", "8i", 0.2406, 0.25, 0.5796]], "relaxed_in": "r²SCAN+rVV10", "starting_structure": "a calculated one from the Alexandria database"}, "ground_state": {"method": "r²SCAN+rVV10", "program": "dft", "energy_above_hull_meV_per_atom": 83, "magnetic_order": "none"}, "notes_on_the_results": {"notes": ["The Born charges, as means over directions and each element's atoms, are 2.24 for Cu, 5.94 for V and −2.05 for O. A line's dipole needn't follow from the mean Born charges, since their principal values run from 1.17 to 3.87 for Cu, from 1.84 to 8.05 for V and from −4.22 to −0.55 for O.", "The polar mode at 34 cm⁻¹ is so soft that a small error in the forces would move it far.", "The remaining notes are on the crystal's structure and ground state.", "Learned potentials relaxed some other structures of this formula and put them higher, and DFT didn't calculate them, so one may still be lower.", "In r²SCAN+rVV10, a gap as narrow as this crystal's is often half the real one, or less."]}, "run_times": {"this_property": ["r²SCAN+rVV10 finite-difference Γ-point phonons with their ground state, 2 runs (12 atoms): 79 s (192 k-points) and 4.7 min (9×9×9 k-mesh) on 16 vCPUs (AMD EPYC).", "r²SCAN DFPT permittivity and Born charges with their ground state (12 atoms, 192 k-points, further k-points of its own for the field's response): 22 s on 16 vCPUs (AMD EPYC).", "Together these used 1.7 vCPU-hours."]}}